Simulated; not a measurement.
{"formula": "Ta2NiS5", "space_group": "Cmcm", "property": "a calculation that gave no result", "of": "relaxed structure and ground state", "method": {"name": "r²SCAN", "program": "ABINIT 10.8.3", "in_general": "The crystal is relaxed with density functional theory in ABINIT, a plane-wave PAW code, using r²SCAN, a meta-GGA functional, with spin. DFT starts from a learned potential's guess (PET-MAD or PET-OMat) where that lies near the starting structure, and from the starting structure too where the guess goes far. A few collinear magnetic orders are tried wherever a moment survives, and the relaxation keeps the starting symmetry unless such an order lowers it. All this is at 0 K, for perfectly ordered crystals, without zero-point energy, spin–orbit coupling, a Hubbard U or long-range dispersion forces. ABINIT's PAW files are the JTH set, which was made with PBE."}, "notes": ["Its times may leave out other runs that it had begun."], "structure": {"relaxed_in": null, "starting_structure": "a calculated one from the Materials Project", "before_relaxation": {"space_group": "Cmcm", "cell": {"a": 3.43, "b": 12.67, "c": 15.162}, "sites": [["Ni", "4c", 0, 0.1992, 0.25], ["Ta", "8f", 0, 0.2782, 0.609], ["S", "4c", 0, 0.8138, 0.25], ["S", "8f", 0, 0.0904, 0.1361], ["S", "8f", 0, 0.3467, 0.0501]]}}, "notes_on_the_results": {"notes": ["It was stopped before it finished."]}, "run_times": {"this_calculation": ["ABINIT, r²SCAN single point, 10 runs (light settings): from 9.4 min (16 atoms, 96 k-points) to 88 min (32 atoms, 40 k-points, spin-polarised) on 16 vCPUs (AMD EPYC), summing to 7.9 h.", "The learned potential PET-OMat, finite-difference Hessian to precondition DFT's relaxation, 2 runs (16 atoms): 10 to 14 s each on 4 vCPUs.", "ABINIT, r²SCAN relaxation, 2 runs (16 atoms): 1.9 h (54 k-points, 7 steps) and 2.2 h (160 k-points, 3 steps) on 16 vCPUs.", "ABINIT, r²SCAN single point with band energies, unfinished (16 atoms, 160 k-points): 8.0 h on 16 vCPUs (AMD EPYC).", "Together these used 319 vCPU-hours."]}}